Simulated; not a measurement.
{"formula": "RbLi6NbO6", "space_group": "R-3m", "property": "orbital make-up of the electronic states", "method": {"name": "r²SCAN, with Löwdin's projections of the states", "program": "our DFT code", "known_error": "In our tests on 61 crystals, our DFT code and VASP agreed within 0.05 eV on a centre and 1 point on a share nine times in ten, but another choice of orbitals often changes a share by 10 to 60% of itself, and typically moves a centre by 0.1 eV, or by 0.3 for an early metal's d and 0.7 for a metal's p."}, "notes": ["Our DFT code projects the states on free atoms' orbitals, made orthogonal by Löwdin's method, and our own script averages over energy, so counts and shares are approximate.", "A shell's centre is the mean energy of the middle 80% of its filled states, over all its element's atoms, and its marks are the means around their 10% and 90% points. Its count includes its share of the bonds, so a formally empty shell has one too.", "What a shell has below the lowest energy that is counted, as in the 2s bands of N, O and F, is left out, so its count can be short.", "Energies are from the valence-band top, and states are counted down to −12 eV, or −17 for Rb 4p. A shell may have gaps between its marks, so its centre is a mean and needn't be a level. Weight in a distant band can pull a mark far out, and the centre too.", "The shares of the highest filled and the lowest empty state are means over any states that are degenerate with them. Those within 0.3 eV can differ, since a flatter band nearby can outweigh that state.", "The rest of the states lies in shells that aren't named, such as most elements' outer s, or in no orbital, as between the atoms. Most metals' empty p shells aren't projected on, so their neighbours' counts and shares take in part of that weight.", "These states are calculated without spin–orbit coupling, which would split Rb 4p.", "The remaining notes are on the crystal's structure and ground state.", "In a wide-gap oxide of Ti, V, Nb, Ta, Mo or W, the gap in r²SCAN is typically 0 to 15% below the measured edge of absorption, by our tests."], "values": {"filled_shells": {"Rb 4p": {"electrons_per_atom": 5.9, "centre_eV": -9.85, "lower_mark_eV": -10.0, "upper_mark_eV": -9.7}, "Nb 4d": {"electrons_per_atom": 2.6, "centre_eV": -3.22, "lower_mark_eV": -3.7, "upper_mark_eV": -2.5}, "O 2p": {"electrons_per_atom": 5.2, "centre_eV": -1.65, "lower_mark_eV": -3.4, "upper_mark_eV": -0.4}}, "shares_within_0.3_eV_of_the_valence_band_top_percent": {"O 2p": 98, "the rest": 2}, "shares_within_0.3_eV_of_the_conduction_band_bottom_percent": {"Nb 4d": 69, "O 2p": 22, "the rest": 9}, "shares_of_the_highest_filled_state_percent": {"O 2p": 99, "the rest": 1}, "shares_of_the_lowest_empty_state_percent": {"Nb 4d": 69, "O 2p": 20, "the rest": 12}}, "structure": {"cell": {"a": 8.239, "c": 7.247}, "sites": [["Rb", "3a", 0, 0, 0], ["Li", "18g", 0.3428, 0, 0.5], ["Nb", "3b", 0, 0, 0.5], ["O", "18h", 0.1186, 0.8814, 0.652]], "relaxed_in": "r²SCAN", "starting_structure": "a calculated one, made by putting other elements into a structure from the Materials Project or the Crystallography Open Database and relaxing it with the learned potential PET-OMat"}, "ground_state": {"method": "r²SCAN", "program": "our DFT code", "energy_above_hull_meV_per_atom": 0, "magnetic_order": "none"}, "notes_on_the_results": {"notes": ["The highest energy at which Rb 4p holds most of the states is −9.66 eV, and the next band begins 5.80 eV above that."]}, "run_times": {"this_property": ["Our DFT code, r²SCAN single point with density of states (14 atoms, 5×5×5 k-mesh, 11×11×11 k-mesh for the density of states): 9 s on 16 vCPUs (AMD EPYC)."]}}